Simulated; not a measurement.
{"formula": "ScMgPdGa", "space_group": "F-43m", "property": "core-level shift in X-ray photoemission", "of": {"line": "Ga 2p", "reference": "gallium, in space group 64"}, "method": {"name": "r²SCAN without spin–orbit coupling, with a core electron lifted to the Fermi level on one atom in a supercell of 32 atoms, and the valence electrons relaxed (ΔSCF). Our own script subtracts the reference crystal's result", "program": "VASP 6.6.1", "known_error": "In our tests on 43 lines of metals it missed the measured shifts by 0.3 eV on average, and Pd's and Pt's in intermetallics were about 0.6 too high."}, "notes": ["A positive shift is a higher binding energy than the reference's. The initial-state part is from the level's depth in the ground state, and the screening part is positive where the hole is screened less well than in the reference. Satellites, vibrations and surfaces are left out.", "The level's depth is from the crystal's own cell, and the screening part from two runs of the supercell with the same settings, with the hole and without. There the hole's atom is a species of its own, and the others may have softer PAW files.", "The reference was calculated at its measured structure."], "structure": {"cell": {"a": 6.53}, "sites": [["Sc", "4a", 0, 0, 0], ["Mg", "4b", 0.5, 0.5, 0.5], ["Pd", "4c", 0.25, 0.25, 0.25], ["Ga", "4d", 0.75, 0.75, 0.75]], "relaxed_in": "r²SCAN", "starting_structure": "a calculated one from the Alexandria database"}, "values": {"binding_energy_from_the_fermi_level_eV": 1115.93, "binding_energy_shift_eV": -0.47, "initial_state_part_eV": -0.3, "screening_part_eV": -0.17, "counted_from": "the Fermi level", "reference_counted_from": "the Fermi level"}, "ground_state": {"method": "r²SCAN", "program": "our DFT code", "energy_above_hull_meV_per_atom": 45, "magnetic_order": "none"}, "run_times": {"this_property": ["VASP, r²SCAN ground state with its core levels, 2 runs (4 atoms): 44 s (15×15×15 k-mesh) and 2.0 min (2,700 k-points) on 16 vCPUs (AMD EPYC).", "VASP, r²SCAN ΔSCF core-level binding energy from a ground state and a core-hole run, 2 runs (32 atoms): 2.7 min (36 k-points) and 5.5 min (4×4×4 k-mesh) on 16 vCPUs (AMD EPYC).", "Together these used 2.9 vCPU-hours.", "Its runs, timed or not, include those on its reference."]}}